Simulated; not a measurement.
{"formula": "InAlS3", "space_group": "Cmc2_1", "property": "electric field gradients and quadrupole couplings", "method": {"name": "r²SCAN+rVV10", "program": "dft", "known_error": "In our tests on 74 crystals, 83 quadrupole couplings of various elements lay typically 10% from the measured ones, and within 25% four times in five, though small ones can be far off."}, "notes": ["The gradients are for atoms at rest. Vzz is the tensor's principal value of largest size. A coupling is the size of eQVzz/h, for the isotope's tabulated quadrupole moment Q (Stone, IAEA, INDC(NDS)-0833, 2021). A site's number counts its element's sites in the structure's order.", "Spin–orbit coupling is left out, which can move the gradients at and beside In. In our tests it moved some heavy elements' by next to nothing, and Bi's in Bi₂Se₃ by over half.", "The remaining notes are on the crystal's structure and ground state.", "The gap in r²SCAN+rVV10 is typically 20 to 30% too narrow, by our tests."], "caution": "Some of these results are doubtful; see the notes after them.", "structure": {"cell": {"a": 3.763, "b": 19.274, "c": 6.139}, "sites": [["In", "4a", 0, 0.1665, 0], ["Al", "4a", 0, 0.3857, 0.0603], ["S", "4a", 0, 0.065, 0.7016], ["S", "4a", 0, 0.2808, 0.2391], ["S", "4a", 0, 0.3949, 0.6996]], "relaxed_in": "r²SCAN+rVV10", "starting_structure": "a calculated one from the Alexandria database"}, "values": {"sites": {"In": {"Vzz_1e21_V_per_m2": 3.9, "asymmetry": 0.55, "isotope": "115In", "quadrupole_coupling_size_MHz": 72.7, "highest_NQR_line_MHz": 11.8}, "Al": {"Vzz_1e21_V_per_m2": 1.57, "asymmetry": 0.31, "Vzz_axis": "at 83° to its shortest bond (to S)", "isotope": "27Al", "quadrupole_coupling_size_MHz": 5.55, "highest_NQR_line_MHz": 1.63}, "S1": {"Vzz_1e21_V_per_m2": -5.04, "asymmetry": 0.95, "isotope": "33S", "quadrupole_coupling_size_MHz": 8.45, "highest_NQR_line_MHz": 4.81}, "S2": {"Vzz_1e21_V_per_m2": 3.18, "asymmetry": 0.76, "isotope": "33S", "quadrupole_coupling_size_MHz": 5.33, "highest_NQR_line_MHz": 2.91}, "S3": {"Vzz_1e21_V_per_m2": -6.94, "asymmetry": 0.27, "isotope": "33S", "quadrupole_coupling_size_MHz": 11.6, "highest_NQR_line_MHz": 5.89}}}, "ground_state": {"method": "r²SCAN+rVV10", "program": "dft", "energy_above_hull_meV_per_atom": 3, "magnetic_order": "none"}, "notes_on_the_results": {"notes": ["By Löwdin's projections, Al's p orbital along the axis of Vzz holds 0.50 electrons, and the two across it 0.54 each on average. These counts move charge from anions to cations, so they compare only between sites with like neighbours, and to about 0.03 electron. In our tests an imbalance of under 0.2 electron followed the gradient poorly.", "Where the asymmetry is near 1, Vzz's sign and axis say little."]}, "run_times": {"this_property": ["r²SCAN+rVV10 single point with electric field gradients (10 atoms, 200 k-points): 20 s on 4 vCPUs (AMD EPYC).", "r²SCAN+rVV10 single point (10 atoms, 200 k-points): 21 s on 4 vCPUs (AMD EPYC).", "Together these used 2.7 vCPU-minutes."]}}